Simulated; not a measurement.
{"formula": "CuAsSe", "space_group": "Pbcn", "property": "lattice thermal conductivity", "of": {"temperature_K": 600}, "method": {"name": "the phonons' Boltzmann equation with three-phonon, four-phonon and isotope scattering but none by electrons, and wave-like tunnelling between branches, on forces from r²SCAN", "program": "The DFT code, phono3py 4.13 and FourPhonon 1.3, with our own scripts for the force constants", "known_error": "In our tests near 300 K, some in PBEsol, crystals that were too anharmonic for this method or had imaginary modes came out at 0.3 to 4 times the measured value."}, "notes": ["In r²SCAN the crystal has no gap, or one of under 0.1 eV. Heat that electrons carry, which is most of a good metal's, is left out, and so is their scattering of phonons. In our test, InAs, InSb and black phosphorus, whose calculated gaps are under 0.1 eV, came within 13% of their measured conductivities. Cu, TiC and θ-TaN came within 15% of the lattice's part in published calculations that have that scattering, but W was 4 times as high. Al was about 2 to 3.5 times as high as published even without it. TiN, HfN, TaC and NbC, which were checked for their high values, were 4 to 9 times as high as published lattice parts.", "An element's sites are numbered in the order in which the structure lists them.", "The supercells' electrons are smeared by 0.2 eV, which weakens any anomaly that comes from the Fermi surface.", "Wavevectors q are in the reciprocal axes of the conventional cell.", "The remaining notes are on the crystal's structure and ground state.", "r²SCAN puts Cu's and Ag's filled d levels too high, so such a compound's gap is typically 0.6 to 1.1 eV too narrow, and can close."], "caution": "Some of these results are doubtful; see the notes after them.", "structure": {"cell": {"a": 11.785, "b": 6.786, "c": 19.265}, "sites": [["Cu", "8d", 0.1674, 0.1843, 0.1396], ["Cu", "8d", 0.1684, 0.4759, 0.3056], ["Cu", "8d", 0.1699, 0.1426, 0.4714], ["As", "8d", 0.015, 0.0024, 0.684], ["As", "8d", 0.016, 0.3511, 0.8539], ["As", "8d", 0.0167, 0.3225, 0.5169], ["Se", "8d", 0.1656, 0.1434, 0.3471], ["Se", "8d", 0.1661, 0.4819, 0.6814], ["Se", "8d", 0.1665, 0.1874, 0.0152]], "relaxed_in": "r²SCAN", "starting_structure": "a measured one from the Crystallography Open Database"}, "values": {"conductivity_W_per_m_K": null}, "ground_state": {"method": "r²SCAN", "program": "dft", "energy_above_hull_meV_per_atom": 0, "magnetic_order": "none"}, "notes_on_the_results": {"notes": ["The conductivity isn't settled, since in displacements as large as thermal motion's at 600 K the cubic forces are 31.3% of the harmonic ones, and we trust force constants of the lattice at rest only up to 30%. Its phonons' widths are on average 4.9% of their frequencies. The fitted force constants give no imaginary phonon.", "The solution itself came to 1.86 W/(m K), as a mean over directions. That and the figures below may be far off, and count as no values. In our tests, crystals that were too anharmonic mostly came out at 0.4 to 0.9 times their measured conductivities, but CuI at 4 times. The force constants were fitted to the forces in 36 randomly displaced supercells, without the long-range forces of Born charges, which need a gap.", "By direction, the solution came to 1.80 W/(m K) along a, 1.81 along b and 1.97 along c.", "The heat capacity is 1.91 MJ/(m³ K). In displacements as large as classical thermal motion's, the cubic forces are 31% of the harmonic ones. The strongest bonds set that figure, which says little of a loosely held atom. Over all the modes, most of which carry little heat, the phonons' widths are on average 4.9% of their frequencies, and would be 3.0% without four-phonon scattering. Four-phonon collisions make 19% of the scattering of those that carry the heat.", "Half of the heat is carried by phonons below 31 cm⁻¹, and nine tenths below 83, in a spectrum that reaches 276. Half is carried by free paths of over 43 nm, in modes that hold 0.46% of the heat capacity. Half is carried by phonons that are faster than 2.0 km/s, and half by those that live longer than 19 ps. These medians follow whichever modes still carry the heat, so more scattering can raise them.", "By frequency, in steps of 20 cm⁻¹ from zero, the shares of the heat are 12, 51, 20, 6, 5 and 4%, with 3% above 120. By branch, counted from the lowest at each wavevector, the first 6 carry 22, 26, 5, 4, 8 and 6%, and the other 210 together 28%.", "These are the 8 modes with the largest shares of the heat on this mesh of 45 wavevectors, each with its number of equivalent wavevectors, its frequency, speed and lifetime, and their joint share: branch 5 at q = (0, 0, 1/3), ×2, 26 cm⁻¹, 4.3 km/s, 39 ps, 6.6%; branch 2 at q = (0, 0, 1/3), ×2, 12 cm⁻¹, 2.0 km/s, 130 ps, 4.7%; branch 1 at q = (0, 1/5, 1/3), ×4, 24 cm⁻¹, 2.0 km/s, 35 ps, 4.0%; branch 2 at q = (1/3, 0, 0), ×2, 21 cm⁻¹, 2.3 km/s, 42 ps, 4.0%; branch 1 at q = (1/3, 0, 1/3), ×4, 24 cm⁻¹, 2.1 km/s, 28 ps, 3.8%; branch 2 at q = (1/3, 1/5, 1/3), ×8, 33 cm⁻¹, 2.0 km/s, 19 ps, 3.7%; branch 7 at q = (1/3, 0, 0), ×2, 43 cm⁻¹, 4.0 km/s, 12 ps, 3.7%; branch 2 at q = (0, 1/5, 1/3), ×4, 25 cm⁻¹, 2.3 km/s, 23 ps, 3.6%. The modes nearest Γ also stand for the longer waves that the mesh misses, so their shares, and those of the lowest frequencies, depend on the mesh. The four-phonon rates are sampled at random, so the lifetime and share of a mode that is scattered mostly that way can be far off.", "It would be 20% higher without four-phonon scattering, the same with one isotope of each element, and the same by relaxation times, which treat every collision as resisting the flow. Tunnelling between modes gives 21% of it, or 0.38 W/(m K), which is left out of the shares of the heat above. Our own correction for the longest sound waves, which phono3py's mesh samples poorly, gives 16% of the conductivity. In grains of 100 nm, whose walls scatter every phonon, it is 1.36 W/(m K), or 73% as much. That includes 0.38 W/(m K) of tunnelling, which was calculated again with the walls' scattering added to the modes' widths. Of the heat in those grains, tunnelling aside, half is carried below 39 cm⁻¹ and nine tenths below 98, and the lowest three branches carry 45%. With tunnelling, the conductivity within such a grain is 1.34 W/(m K) along a, 1.39 along b and 1.35 along c. Tunnelling isn't calculated again for the mean values without four-phonon scattering and with one isotope of each element, but is held at 0.38 W/(m K).", "By the fitted force constants, the lowest optical mode at Γ is 27 cm⁻¹, moving the atoms mostly along b, with 37% of its kinetic energy on Se (19% on Se3 and 10% on Se2), 32% on Cu (17% on Cu3) and 30% on As (17% on As3); and the lowest mode of the waves that double the cell, at q = (0, 0, 1/2), is 15 cm⁻¹, moving the atoms mostly along b, with 36% of its kinetic energy on Se (12% on Se3 and 12% on Se2), 34% on As (11% on As3 and 11% on As2) and 30% on Cu (10% on Cu3). Under 40 cm⁻¹ the fit can be off by tens of cm⁻¹, and can hide a weak instability. A mode can be low because its atoms are heavy, so these shares needn't show which atom is held most loosely.", "At 600 K its phonons are strongly damped. Heat then also shifts their frequencies, which is left out, and can change the value by a third or more.", "In its harmonic spectrum, by frozen waves, a mode at Γ or on the zone's boundary is too soft, beside the calculation's noise, to be sure of its frequency or that it's real."]}, "run_times": {"this_property": ["Drawing of randomly displaced supercells: 8 s on 4 vCPUs (Intel Xeon).", "r²SCAN single point, 38 runs: from 2.9 min (360 atoms, 2 k-points) to 13 min (360 atoms, 4 k-points) on 16 vCPUs (Intel Xeon), summing to 4.3 h.", "r²SCAN single point, out of memory, 2 runs (360 atoms, 2×2×2 k-mesh): 11 to 12 s each on 16 vCPUs (Intel Xeon).", "phono3py and FourPhonon, phonon Boltzmann transport with three-phonon scattering and randomly sampled four-phonon processes, after a fit of force constants to given forces (72 atoms, 45 three-phonon q-points): 20 min on 16 vCPUs (AMD EPYC).", "Together these used 75 vCPU-hours."]}}